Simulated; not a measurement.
{"formula": "YAsTe", "space_group": "Pnma", "property": "band gap", "method": {"name": "HSE06, without phonons or spin–orbit coupling, but for the values that name the coupling", "program": "dft", "known_error": "In our tests HSE06 closed several narrow gaps, of up to 0.3 eV, and an optical one of 0.75 eV. A zero can also be false where the real crystal has a lower symmetry."}, "notes": ["The calculation keeps the crystal's symmetry, so it could miss a gap that needs orbitals or charges to order, or atoms to pair."], "values": {"band_gap_eV": 0.0, "band_gap_with_spin_orbit_eV": 0.0}, "structure": {"cell": {"a": 18.234, "b": 4.044, "c": 4.107}, "sites": [["Y", "4c", 0.1292, 0.25, 0.226], ["As", "4c", 0.0033, 0.25, 0.6982], ["Te", "4c", 0.3123, 0.25, 0.2281]], "relaxed_in": "r²SCAN+rVV10", "starting_structure": "a calculated one from the Alexandria database"}, "ground_state": {"method": "r²SCAN+rVV10", "program": "dft", "energy_above_hull_meV_per_atom": 36, "band_gap_eV": 0.0, "band_gap_with_spin_orbit_eV": 0.0, "magnetic_order": "none"}, "notes_on_the_results": {"notes": ["The valence and conduction bands overlap, by at least 0.21 eV.", "When HSE06 is made self-consistent with spin–orbit coupling, any gap is still under 0.05 eV.", "The remaining notes are on the crystal's structure and ground state.", "The crystal lies 36 meV per atom above another structure of this formula, one built by analogy with a form of DyAsTe, in space group Pnma too but with its atoms arranged differently."]}, "run_times": {"this_property": ["HSE06 single point with band energies (12 atoms, 50 k-points, bands at 7 k-points): 35 s on 16 vCPUs (AMD EPYC).", "HSE06+SOC single point with band energies (12 atoms, 50 k-points, bands at 2 k-points): 2.9 min on 32 vCPUs (AMD EPYC).", "Together these used 1.7 vCPU-hours."]}}